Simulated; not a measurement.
{"formula": "TiRu3O8", "space_group": "Immm", "property": "lattice thermal conductivity", "of": {"temperature_K": 600}, "method": {"name": "the phonons' Boltzmann equation with three-phonon, four-phonon and isotope scattering but none by electrons or spins, and wave-like tunnelling between branches, on forces from r²SCAN", "program": "The DFT code, phono3py 4.13 and FourPhonon 1.3, with our own scripts for the force constants", "known_error": "In our test on six metals, against the lattice's part in published calculations that have the electrons' scattering, three came within 15% and three were about 2 to 4 times too high, and four carbides and nitrides that we checked for their high values were 4 to 9 times too high."}, "notes": ["The conductivity is the ordered model's. Scattering by disorder is left out, so the disordered alloy's may be several times lower, above all where it mixes unlike masses.", "The conductivity is a mean over directions, for the perfect lattice as it is at 0 K, whether or not that survives to this temperature.", "The force constants were fitted to the forces in 58 randomly displaced supercells, without the long-range forces of Born charges, which need a gap.", "The forces are those of the antiferromagnetic state that was calculated, at 0 K. Heat that the spins carry is left out, and so is their scattering of phonons. That scattering would lower the lattice's part, above all where the spins are disordered.", "In r²SCAN the crystal has no gap, or one of under 0.1 eV. Heat that electrons carry, which is most of a good metal's, is left out, and so is their scattering of phonons. In our test, InAs, InSb and black phosphorus, whose calculated gaps are under 0.1 eV, came within 13% of their measured conductivities. Cu, TiC and θ-TaN came within 15% of the lattice's part in published calculations that have that scattering, but W was 4 times as high. Al was about 2 to 3.5 times as high as published even without it. TiN, HfN, TaC and NbC, which were checked for their high values, were 4 to 9 times as high as published lattice parts.", "The strongest bonds set the cubic forces' share, which says little of a loosely held atom.", "The carriers' medians are weighted by the heat that each mode carries, and that of the free path needn't be the product of the other two. These medians follow whichever modes still carry the heat, so more scattering can raise them.", "Branches are counted from the lowest at each wavevector.", "The phonons' mesh has 686 wavevectors, and a listed mode's share of the heat is that of all its equivalent wavevectors together. The modes nearest Γ also stand for the longer waves that the mesh misses, so their shares, and those of the lowest frequencies, depend on the mesh.", "Tunnelling between branches is in the conductivity, and is left out of the shares of the heat and of the medians. Tunnelling isn't calculated again for any figure in grains, with one isotope or without four-phonon scattering.", "The grains' walls are taken to scatter every phonon.", "The heat capacity and the diffusivity too are the vibrations' alone.", "The supercells' electrons are smeared by 0.2 eV, which weakens any anomaly that comes from the Fermi surface.", "Wavevectors q are in the reciprocal axes of the conventional cell.", "The remaining notes are on the crystal's structure and ground state.", "Without a U, r²SCAN can turn an insulating oxide or halide with moments into a metal.", "r²SCAN can give a metal moments that are too large, or that the real one lacks, and can choose the wrong order."], "caution": "The crystal's structure or ground state is in some doubt; see the notes after the results.", "structure": {"cell": {"a": 5.901, "b": 6.562, "c": 6.548}, "sites": [["Ti", "2a", 0, 0, 0], ["Ru", "2b", 0, 0.5, 0.5], ["Ru", "4f", 0.2579, 0.5, 0], ["O", "4g", 0, 0.3082, 0], ["O", "4h", 0, 0.2101, 0.5], ["O", "8m", 0.2402, 0, 0.2002]], "relaxed_in": "r²SCAN", "starting_structure": "an ordered model of a disordered alloy, made by putting other elements into a structure from the Materials Project or the Crystallography Open Database and relaxing it with the learned potential PET-OMat"}, "values": {"conductivity_W_per_m_K": 7.9, "conductivity_by_axis_W_per_m_K": {"a": 8.7, "b": 6.8, "c": 8.2}, "isotopically_pure_conductivity_W_per_m_K": 7.9, "conductivity_in_100_nm_grains_W_per_m_K": 5.7, "lattice_thermal_diffusivity_mm2_per_s": 2.2, "isochoric_heat_capacity_MJ_per_m3_K": 3.6, "heat_carriers": {"median_free_path_nm": 25, "median_speed_km_per_s": 3.9, "median_lifetime_ps": 5.1, "percent_of_heat_capacity_that_carries_half_the_heat": 0.86}, "frequency_below_which_heat_is_carried_cm-1": {"50%": 89, "90%": 228}, "percent_of_heat_by_frequency_cm-1": {"0 to 50": 22, "50 to 100": 37, "100 to 150": 17, "150 to 200": 9, "200 to 250": 7, "250 to 300": 3, "over 300": 5}, "percent_of_heat_by_branch": {"1": 31, "2": 23, "3": 21, "4": 2, "5": 4, "6": 3, "7 to 36": 16}, "modes_that_carry_the_most_heat": [{"branch": 3, "at": "q = (1/7, 0, 0)", "equivalent_wavevectors": 2, "frequency_cm-1": 62, "speed_km_per_s": 7.6, "lifetime_ps": 22, "percent_of_heat": 3.4}, {"branch": 2, "at": "q = (0, 1/7, 0)", "equivalent_wavevectors": 2, "frequency_cm-1": 31, "speed_km_per_s": 4.2, "lifetime_ps": 64, "percent_of_heat": 2.6}, {"branch": 1, "at": "q = (1/7, 0, 1/7)", "equivalent_wavevectors": 4, "frequency_cm-1": 40, "speed_km_per_s": 4.0, "lifetime_ps": 34, "percent_of_heat": 2.4}, {"branch": 2, "at": "q = (1/7, 0, 0)", "equivalent_wavevectors": 2, "frequency_cm-1": 36, "speed_km_per_s": 4.4, "lifetime_ps": 46, "percent_of_heat": 2.3}, {"branch": 3, "at": "q = (0, 1/7, 1/7)", "equivalent_wavevectors": 4, "frequency_cm-1": 72, "speed_km_per_s": 7.0, "lifetime_ps": 11, "percent_of_heat": 2.1}, {"branch": 3, "at": "q = (0, 0, 1/7)", "equivalent_wavevectors": 2, "frequency_cm-1": 67, "speed_km_per_s": 8.9, "lifetime_ps": 11, "percent_of_heat": 2.1}, {"branch": 1, "at": "q = (0, 1/7, 1/7)", "equivalent_wavevectors": 4, "frequency_cm-1": 44, "speed_km_per_s": 4.2, "lifetime_ps": 29, "percent_of_heat": 2.0}, {"branch": 3, "at": "q = (1/7, 1/7, 1/7)", "equivalent_wavevectors": 8, "frequency_cm-1": 100, "speed_km_per_s": 7.3, "lifetime_ps": 5.1, "percent_of_heat": 2.0}], "heat_capacity_weighted_anharmonic_linewidth_percent_of_frequency": 3.2, "cubic_forces_at_classical_thermal_displacements_percent_of_harmonic": 20, "four_phonon_percent_of_heat_carrying_phonons_scattering": 14, "tunnelling_percent_of_conductivity": 8}, "ground_state": {"method": "r²SCAN", "program": "dft", "energy_above_hull_meV_per_atom": 43, "magnetic_order": "antiferromagnetic", "kind_of_order_is_decided_in_this_method": false}, "notes_on_the_results": {"notes": ["The conductivity would be 16% higher without four-phonon scattering, and unchanged in the relaxation-time approximation.", "Our own correction for the longest sound waves, which phono3py's mesh samples poorly, gives 13% of the conductivity.", "A separate calculation of its harmonic spectrum, by frozen waves, found no imaginary mode at its own wavevectors.", "The remaining notes are on the crystal's structure and ground state.", "The magnetic order is undecided, since the lowest states are too close to rank with confidence.", "The ground state leaves out spin–orbit coupling, which is strong on Ru, and can change or remove the moments, and with them the order and any gap."]}, "run_times": {"this_property": ["Drawing of randomly displaced supercells: 2 s on 4 vCPUs (Intel Xeon).", "r²SCAN single point, 60 runs (spin-polarised): from 75 s (72 atoms, 3×3×3 k-mesh) to 4.0 min (120 atoms, 18 k-points) on 16 vCPUs (AMD EPYC), summing to 2.5 h.", "r²SCAN single point, 2 runs (120 atoms, 48 k-points, spin-polarised): 4.5 to 5.0 min each on 32 vCPUs (AMD EPYC).", "phono3py and FourPhonon, phonon Boltzmann transport with three-phonon scattering and randomly sampled four-phonon processes, after a fit of force constants to given forces (12 atoms, 686 three-phonon q-points): 3.6 min on 16 vCPUs (Intel Xeon).", "Together these used 46 vCPU-hours."]}}